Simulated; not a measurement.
{"formula": "Sc3Sn", "space_group": "I4/mmm", "property": "optical response and colour of a metal", "method": {"name": "r²SCAN", "program": "dft", "known_error": "In our tests on 21 metals, its reflectance near 633 nm missed the measured one by 4 percentage points in the median, but by 19 to 28 in copper, TiN and AuAl₂, and in an earlier test by 38 in VN."}, "notes": ["The spectrum is that of independent particles, without local fields or spin–orbit coupling. The free electrons' damping isn't calculated, but taken as 0.1 eV. The transitions between bands are smeared by 0.1 eV, and their lifetimes, which would smooth peaks and dips, are left out.", "A reflectance is a flat surface's at normal incidence, and the colour is that of its mirror reflection in daylight. They and ε are means over polarisations. The film is free-standing and has that mean ε, and the sunlight is AM1.5G. The sphere is far smaller than the wavelength, and a value for a range is a mean over photon energy.", "These are the figures of the magnetic order that is given, and can change much with that order. The plasma energy and colour can be far off if the moments are false.", "The lowest plasmon is taken as the first energy at which ε₁ rises through zero with an ε₂ under 2, or under 5 if that zero is sharp. The strongest peak of energy loss can lie far higher. Over 8 eV ε₁ often grazes zero, so the plasmon can be many eV wide, and another zero could have counted. Its energy hasn't been tested against measurement."], "caution": "The crystal's structure or ground state is in some doubt; see the notes after the results.", "values": {"unscreened_plasma_energy_of_free_electrons_eV": 2.6, "least_unscreened_plasma_energy_over_polarisations_eV": 2.47, "polarisation_of_plasmon_and_onset": "none, as they are those of the mean ε", "lowest_plasmon_eV": 14.03, "interband_onset_eV": null, "reflectance_percent": {"450 nm": 45, "550 nm": 52, "633 nm": 51, "650 nm": 51}, "permittivity_at_633_nm": {"ε1": 2.7, "ε2": 19}, "interband_ε2": {"0.5 eV": 34, "0.75 eV": 38, "1 eV": 28, "1.25 eV": 23, "1.5 eV": 19, "2 eV": 19, "3 eV": 9.6, "5 eV": 9.4}, "colour_CIELAB": {"L*": 77, "a*": -4, "b*": 6, "C*": 7}, "sunlight_absorbed_by_an_opaque_piece_percent": 48, "daylight_through_a_10_nm_film_percent": 25, "width_of_hyperbolic_range_eV": 0.0, "absorption_of_a_small_sphere_in_water_um2_per_um3": {"400 to 700 nm": 19, "700 to 1350 nm": 6.1}, "mean_interband_ε2_from_800_to_2500_nm": 28}, "structure": {"cell": {"a": 4.331, "c": 9.803}, "sites": [["Sc", "2a", 0, 0, 0], ["Sc", "4d", 0, 0.5, 0.25], ["Sn", "2b", 0, 0, 0.5]], "relaxed_in": "r²SCAN", "starting_structure": "a calculated one from the Alexandria database"}, "ground_state": {"method": "r²SCAN", "program": "dft", "energy_above_hull_meV_per_atom": 55, "magnetic_order": "ferromagnetic", "kind_of_order_is_decided_in_this_method": false}, "notes_on_the_results": {"notes": ["The free electrons' plasma energy is 2.60 eV (2.7 across c and 2.5 along c). The mean ε₁ first rises through zero at 0.51 eV, but with an ε₂ of 38 that is too damped to count as a plasmon. The lowest zero that is sharp, or has little loss, is the plasmon at 14.03 eV.", "Up to 8 eV, the mean ε₂ of the transitions between bands has a local peak of 9.6 at 5.1 eV. It is already over 1 at 0.3 eV, the lowest energy that is looked at, so no onset is given. A clear window, in which it stays under 1 just above the plasmon, is looked for only where the plasmon lies under 5 eV.", "The absorption of a small sphere of it in water has no strong, clear peak between 0.5 and 5 eV, but rises to 50 μm² per μm³ by 5 eV. The sphere's plasmon needs ε₁ near −3.5 and a small ε₂.", "From 3.45 eV to 4.20 eV, ε₁ is negative for one polarisation and positive for another, and that is the widest of several such stretches. But to count as hyperbolic it has to be larger in size than ε₂ in both, and no such range is 0.05 eV wide. Within that stretch it comes nearest at 3.84 eV, where ε is −2.8 + 8.8i across c and 3.4 + 6.2i along c.", "The remaining notes are on the crystal's structure and ground state.", "The crystal lies 55 meV per atom above another structure of this formula, one from the Materials Project in space group P6_3/mmc.", "The magnetic order is undecided, since the lowest states are too close to rank with confidence. DFT often gives a metal weak moments that the real one lacks, so this one's may not be real."]}, "run_times": {"this_property": ["r²SCAN single point with independent-particle optics (4 atoms, 2,304 k-points, 1,152-point k-mesh for the optics, 68 bands, k·p interpolation between the k-points, spin-polarised): 97 s on 4 vCPUs (Intel Xeon)."]}}